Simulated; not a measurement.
{"formula": "CuFeSe2", "space_group": "P-42m", "property": "relaxed structure and ground state", "method": {"name": "rVV10", "program": "VASP 6.6.1", "in_general": "The crystal is relaxed with density functional theory in VASP, a plane-wave PAW code, using rVV10, a nonlocal van der Waals functional, with spin. DFT starts from a learned potential's guess (PET-MAD or PET-OMat) where that lies near the starting structure, and from the starting structure too where the guess goes far. A few collinear magnetic orders are tried wherever a moment survives, and the relaxation keeps the starting symmetry unless such an order lowers it. All this is at 0 K, for perfectly ordered crystals, without zero-point energy, spin–orbit coupling or a Hubbard U. VASP gives the energies, forces and stresses, and our own optimiser moves the atoms and the cell, with the stress corrected for the finite cutoff.", "caveats": ["This functional's exchange is a GGA's, which makes a magnetic insulator's gap far too narrow, or closes it. In our test rev-vdW-DF2 gave NiCl₂ 1.0 eV, where HSE06 gave 4.2.", "X-rays barely tell Cu from Fe. Here Fe is on two sites in equal numbers, as Mössbauer spectra show. The structure was published in P-42c, but lies within 0.1 Å of one in P-42m with half the cell."]}, "notes": ["This functional's exchange is a GGA's, which makes a magnetic insulator's gap far too narrow, or closes it. In our test rev-vdW-DF2 gave NiCl₂ 1.0 eV, where HSE06 gave 4.2."], "structure": {"cell": {"a": 5.554, "c": 5.501}, "sites": [["Cu", "2e", 0.5, 0, 0], ["Fe", "1a", 0, 0, 0], ["Fe", "1c", 0, 0, 0.5], ["Se", "4n", 0.2506, 0.2506, 0.2635]], "relaxed_in": "rVV10", "starting_structure": "a guess, made by exchanging Cu and Fe in an entry of the Crystallography Open Database", "before_relaxation": {"space_group": "P-42c", "cell": {"a": 5.53, "c": 11.049}, "sites": [["Fe", "2a", 0, 0, 0.25], ["Fe", "2e", 0, 0, 0], ["Cu", "4m", 0, 0.5, 0.0001], ["Se", "8n", 0.2487, 0.2597, 0.1254]]}}, "values": {"volume_Å3_per_atom": 21.21, "density_g_per_cm3": 5.43, "formation_energy_eV_per_atom": -0.218, "band_gap_eV": 0.24, "least_direct_gap_eV": 0.47, "magnetic_order": "antiferromagnetic", "net_spin_moment_μB_per_formula_unit": 0.0, "largest_atomic_spin_moment_μB": 2.69}, "notes_on_the_results": {"notes": ["Relaxed CuFeSe₂: space group P-42m, 8 atoms in the primitive cell, 21.21 Å³ per atom, 5.43 g/cm³", "The crystal began in space group P-42c with 16 atoms in the primitive cell, and ended within 0.03 Å of this higher symmetry.", "Neighbours: Cu has 4 Se at 2.44 Å and 2 Fe at 2.78 Å [CuSe₄ tetrahedron]. Fe1 has 4 Se at 2.44 Å, 2 Fe at 2.75 Å and 4 Cu at 2.78 Å [FeSe₄ tetrahedron]. Fe2 has 4 Se at 2.36 Å and 2 Fe at 2.75 Å [FeSe₄ tetrahedron]. Se has 2 Fe at 2.36 and 2.44 Å and 2 Cu at 2.44 Å. The shortest Cu–Cu distance is 3.93 Å.", "DFT ends in this structure both from the starting structure and from a learned potential's guess.", "Formation energy: −0.218 eV per atom, from fcc Cu (space group Fm-3m), ferromagnetic bcc Fe (space group Im-3m) and trigonal Se (space group P3_121).", "Magnetism: antiferromagnetic, with no net moment. Spins are opposed in all of the Fe1–Fe2 pairs at 2.75 Å. The spins form alternating (112) layers, 2.3 Å apart. The moments within atomic spheres, whose radii are about 0.4 of each atom's shortest bond and so grow with it, are Fe2 ±2.66, Fe1 ±2.69 μB.", "This is the lowest state found from 21 collinear starts. On the structure relaxed from parallel spins, rougher runs with fewer k-points give the states these energies in meV per Fe, by the share of pairs that are opposed: this order (all of Fe1–Fe2 at 2.71 Å, none of Fe2–Fe2 at 5.42 Å and all at 5.57 Å), −293; all of Fe1–Fe2 at 2.71 Å, none of Fe2–Fe2 at 5.42 Å and half at 5.57 Å, −292; all of Fe1–Fe2 at 2.71 Å, none of Fe2–Fe2 at 5.42 Å and none at 5.57 Å, −281; parallel, 0. With each relaxed and with the full k-points, this state lies 297 meV per Fe below parallel spins. The list leaves out further states, from −131 up.", "Band gap (rVV10): 0.24 eV, indirect. The least direct gap is 0.47 eV. That is in the zone of the magnetic cell, which is twice as large as the crystal's primitive cell and folds its bands."]}, "run_times": {"this_calculation": ["The learned potential PET-OMat, first guess at the structure, which DFT may not use (16 atoms): 8 s on 4 vCPUs (Intel Xeon).", "VASP, rVV10 single point, 25 runs: from 68 s (16 atoms, 64 k-points, light settings) to 11 min (32 atoms, 32 k-points, spin-polarised, light settings) on 32 vCPUs, summing to 1.8 h.", "The learned potential PET-OMat, finite-difference Hessian to precondition DFT's relaxation, 7 runs: from 8 s to 12 s (both of those: 16 atoms) on 4 vCPUs, summing to 66 s.", "VASP, rVV10 relaxation, 7 runs: from 9.8 min (16 atoms, 64 k-points, 7 steps) to 42 min (32 atoms, 36 k-points, spin-polarised, 5 steps) on 32 vCPUs, summing to 3.0 h.", "VASP, rVV10 single point with band energies (16 atoms, 72 k-points, bands at 87 k-points, spin-polarised): 9.0 min on 32 vCPUs (Intel Xeon).", "Together these used 158 vCPU-hours."]}}